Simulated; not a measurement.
{"formula": "Li4MnNbW2O12", "space_group": "P1", "property": "Bader charges", "method": {"name": "r²SCAN+U (U = 1.7 eV on Mn and 3 eV on W), with Bader's analysis of the density", "program": "our DFT code", "known_error": "In our tests on over 100 crystals, our DFT code's and VASP's mean charges of an element differed by 0.01 e in the median, and by about 0.3 e at most, in perchlorates, where our DFT code's match a calculation with all the electrons."}, "notes": ["Sites are numbered by element in the order of the structure's list, and are given only where an element's atoms differ by 0.05 e or more.", "A Bader charge is not an oxidation state: in a salt it's usually smaller, and in an alloy it also counts how the atoms share the space.", "Our own script averages the atoms' charges, and gives any maximum of the density on a bond between two like atoms of a non-metal or metalloid to those atoms.", "The values leave out spin–orbit coupling.", "The remaining notes are on the crystal's structure and ground state.", "In our tests on oxides, the gap in r²SCAN with a U missed measured ones by 0.5 eV on average, and was about as often too wide as too narrow.", "r²SCAN+U can choose the wrong magnetic order, or give one to a crystal that really has none."], "values": {"mean_charges_e": {"Li": 0.91, "Mn": 1.9, "Nb": 2.87, "W": 3.2, "O": -1.23}, "charges_of_unlike_sites_e": {"O1": -1.2, "O2": -1.22, "O3": -1.24, "O4": -1.24, "O5": -1.23, "O6": -1.28, "O7": -1.21, "O8": -1.22, "O9": -1.23, "O10": -1.26, "O11": -1.24, "O12": -1.22}, "mean_basin_volumes_Å3": {"Li": 3.0, "Mn": 8.0, "Nb": 9.1, "W": 8.7, "O": 13.1}}, "structure": {"cell": {"a": 5.039, "b": 5.364, "c": 7.585, "alpha": 94.9, "beta": 90.83, "gamma": 90}, "sites": [["Li", "1a", 0, 0, 0], ["Li", "1a", 0.0016, 0.0202, 0.4612], ["Li", "1a", 0.5037, 0.4776, -0.0018], ["Li", "1a", 0.512, 0.4661, 0.4726], ["Mn", "1a", 0.5039, 0.0643, 0.1954], ["Nb", "1a", 0.0023, 0.5481, 0.7174], ["W", "1a", 0.015, 0.5703, 0.2133], ["W", "1a", 0.4965, 0.0445, 0.6933], ["O", "1a", 0.1311, 0.5917, 0.4416], ["O", "1a", 0.184, 0.8989, 0.7542], ["O", "1a", 0.2026, 0.2789, 0.1307], ["O", "1a", 0.3021, 0.7675, 0.1294], ["O", "1a", 0.3293, 0.3995, 0.7563], ["O", "1a", 0.3769, 0.1078, 0.465], ["O", "1a", 0.6379, 0.0951, 0.9175], ["O", "1a", 0.6876, 0.7653, 0.6193], ["O", "1a", 0.7048, 0.3843, 0.2434], ["O", "1a", 0.8133, 0.2669, 0.6194], ["O", "1a", 0.8201, 0.88, 0.2412], ["O", "1a", 0.877, 0.5809, 0.9455]], "relaxed_in": "r²SCAN+U (U = 1.7 eV on Mn and 3 eV on W)", "starting_structure": "a calculated one from the Materials Project"}, "ground_state": {"method": "r²SCAN+U", "program": "our DFT code", "energy_above_hull_meV_per_atom": 35, "magnetic_order": "antiferromagnetic"}, "run_times": {"this_property": ["Our DFT code, r²SCAN+U single point with Bader charges (40 atoms, 96 k-points, spin-polarised): 2.6 min on 16 vCPUs (Intel Xeon)."]}}